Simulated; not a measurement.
{"formula": "In5Ga5Bi", "space_group": "P-6m2", "property": "optical response and colour of a metal", "method": {"name": "r²SCAN", "program": "dft", "known_error": "In our tests on 21 metals, its reflectance near 633 nm missed the measured one by 4 percentage points in the median, but by 19 to 28 in copper, TiN and AuAl₂, and in an earlier test by 38 in VN."}, "notes": ["The spectrum is that of independent particles, without local fields or spin–orbit coupling. The free electrons' damping isn't calculated, but taken as 0.1 eV. The transitions between bands are smeared by 0.1 eV, and their lifetimes, which would smooth peaks and dips, are left out.", "A reflectance is a flat surface's at normal incidence, and the colour is that of its mirror reflection in daylight. They and ε are means over polarisations. The film is free-standing and has that mean ε, and the sunlight is AM1.5G. The sphere is far smaller than the wavelength, and a value for a range is a mean over photon energy.", "The lowest plasmon is taken as the first energy at which ε₁ rises through zero with an ε₂ under 2, or under 5 if that zero is sharp. The strongest peak of energy loss can lie far higher. Over 8 eV ε₁ often grazes zero, so the plasmon can be many eV wide, and another zero could have counted. Its energy hasn't been tested against measurement."], "structure": {"cell": {"a": 5.745, "c": 9.286}, "sites": [["In", "1a", 0, 0, 0], ["In", "2h", "1/3", "2/3", 0.336], ["In", "2i", "2/3", "1/3", 0.1809], ["Ga", "2g", 0, 0, 0.2932], ["Ga", "3k", 0.8209, 0.1791, 0.5], ["Bi", "1c", "1/3", "2/3", 0]], "relaxed_in": "r²SCAN", "starting_structure": "a calculated one from the Alexandria database"}, "values": {"unscreened_plasma_energy_of_free_electrons_eV": 6.19, "least_unscreened_plasma_energy_over_polarisations_eV": 5.01, "polarisation_of_plasmon_and_onset": "across c", "lowest_plasmon_eV": 12.14, "interband_onset_eV": null, "reflectance_percent": {"450 nm": 82, "550 nm": 81, "633 nm": 82, "650 nm": 82}, "permittivity_at_633_nm": {"ε1": -35, "ε2": 29}, "interband_ε2": {"0.5 eV": 149, "0.75 eV": 98, "1 eV": 91, "1.25 eV": 65, "1.5 eV": 54, "2 eV": 27, "3 eV": 10, "5 eV": 1.9}, "plasmonic_quality_−ε1/ε2_at_633_nm": 1.2, "colour_CIELAB": {"L*": 92, "a*": 0, "b*": -1, "C*": 1}, "sunlight_absorbed_by_an_opaque_piece_percent": 18, "daylight_through_a_10_nm_film_percent": 11, "width_of_hyperbolic_range_eV": 0.0, "absorption_of_a_small_sphere_in_water_um2_per_um3": {"400 to 700 nm": 5.6, "700 to 1350 nm": 1.7}, "mean_interband_ε2_from_800_to_2500_nm": 85}, "ground_state": {"method": "r²SCAN", "program": "dft", "energy_above_hull_meV_per_atom": 104, "magnetic_order": "none"}, "notes_on_the_results": {"notes": ["The free electrons' plasma energy is 6.19 eV (6.7 across c and 5.0 along c). The plasmon is given for light polarised across c, where the crystal conducts best. With the transitions between bands, the lowest plasmon lies at 12.14 eV, where that polarisation's ε₁ rises through zero and ε₂, with the free electrons' part, is 0.19.", "For light polarised across c, the ε₂ of the transitions between bands is already over 1 at 0.3 eV, the lowest energy that is looked at, so no onset is given. A clear window, in which it stays under 1 just above the plasmon, is looked for only where the plasmon lies under 5 eV.", "At 633 nm, depending on the polarisation, it reflects 80% across c and 86% along c, a contrast of 6 points.", "The absorption of a small sphere of it in water has no strong, clear peak between 0.5 and 5 eV, but rises to 67 μm² per μm³ by 5 eV. The sphere's plasmon needs ε₁ near −3.5 and a small ε₂."]}, "run_times": {"this_property": ["r²SCAN single point with independent-particle optics (11 atoms, 320 k-points, 150 bands, k·p interpolation between the k-points): 2.0 min on 4 vCPUs (AMD EPYC)."]}}